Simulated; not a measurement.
{"formula": "SrCaGe2N4", "space_group": "I-4", "property": "band gap", "method": {"name": "HSE06, without phonons or spin–orbit coupling, but for the values that name the coupling", "program": "dft", "known_error": "In our tests on 150 semiconductors to which it gave 1 to 4 eV, HSE06 missed the measured gap by 0.3 eV on average, and was up to about 1 eV too narrow in ionic ones."}, "structure": {"cell": {"a": 5.532, "c": 7.189}, "sites": [["Sr", "2a", 0, 0, 0], ["Ca", "2c", 0, 0.5, 0.25], ["Ge", "2b", 0, 0, 0.5], ["Ge", "2d", 0, 0.5, 0.75], ["N", "8g", 0.1602, 0.2419, 0.6326]], "relaxed_in": "r²SCAN", "starting_structure": "a calculated one from the Open Quantum Materials Database"}, "values": {"band_gap_eV": 3.88, "gap_type": "direct", "valence_top_at": "Γ", "conduction_bottom_at": "Γ", "least_direct_gap_eV": 3.88, "band_gap_with_spin_orbit_eV": 3.88}, "ground_state": {"method": "r²SCAN", "program": "dft", "energy_above_hull_meV_per_atom": 27, "band_gap_eV": 3.2, "magnetic_order": "none"}, "notes_on_the_results": {"notes": ["Spin–orbit coupling doesn't change the gap in r²SCAN on this structure, and so is taken not to change HSE06's."]}, "run_times": {"this_property": ["HSE06 single point (8 atoms, 4×4×4 k-mesh): 8 s on 16 vCPUs (AMD EPYC).", "r²SCAN+SOC single point with band energies (8 atoms, 96 k-points, with a search for the band edges over many further k-points): 22 s on 16 vCPUs (AMD EPYC).", "Together these used 8.0 vCPU-minutes.", "Of these, the runs added for a study of the band edges with spin–orbit coupling (methods run: r²SCAN+SOC) used 5.9 vCPU-minutes.", "A calculation may also rest on runs that weren't added for it."]}}